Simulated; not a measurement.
{"formula": "Ba3Lu2O7", "space_group": "I4/mmm", "property": "surface energy and work function", "of": {"face": "(1 0 1)", "terminations": ["Ba, with O at 0.41 Å beneath it as cut", "O, with Ba at 0.36 Å beneath it as cut"]}, "method": {"name": "r²SCAN on a slab", "program": "dft", "known_error": "In our r²SCAN tests on four faces of Fe and Ni, work functions were 0.25 to 1.0 eV too low, and Fe's mean surface energy matched measurement; other magnets' are untested."}, "notes": ["The slab was started in the crystal's magnetic order, and no other was tried at the face.", "The surface stress is rough: in our test on one face of a metal, it went from 0.8 to 1.9 N/m with the mesh and the thickness.", "The cut breaks 25.2 Ba–O (2.86 to 3.04 Å) and 4.2 Lu–O (2.14 Å) bonds per nm², for the two new faces together.", "The slab's two sides differ, so its energy and stress are their means, and any pair of numbers is in the order of the terminations.", "The slab is bare and stoichiometric. A learned potential (PET-OMat) chose its cut and starting positions, from which r²SCAN relaxed it, with its middle held. A reconstruction may have been missed, and no other thickness was tried.", "The remaining notes are on the crystal's structure and ground state.", "r²SCAN can give a metal moments that are too large, or that the real one lacks, and can choose the wrong order."], "caution": "The crystal's structure or ground state is in some doubt; see the notes after the results.", "values": {"mean_surface_energy_J_per_m2": 0.86, "work_function_eV": [3.41, 4.63], "mean_tensile_surface_stress_averaged_over_directions_N_per_m": 0.0, "outer_atoms_move_out_from_slab_middle_A": [{"Ba": -0.34}, {"O": -0.19}]}, "structure": {"cell": {"a": 4.283, "c": 21.842}, "sites": [["Ba", "2a", 0, 0, 0], ["Ba", "4e", 0, 0, 0.1843], ["Lu", "4e", 0, 0, 0.4019], ["O", "2b", 0, 0, 0.5], ["O", "4e", 0, 0, 0.3031], ["O", "8g", 0, 0.5, 0.0976]], "relaxed_in": "r²SCAN", "starting_structure": "a calculated one from the Alexandria database", "slab": {"atoms": 36, "thickness_A": 12.6, "surface_cell": {"a": 4.28, "b": 11.33, "gamma": 100.9}}}, "ground_state": {"method": "r²SCAN", "program": "dft", "energy_above_hull_meV_per_atom": 71, "magnetic_order": "ferromagnetic", "kind_of_order_is_decided_in_this_method": false}, "notes_on_the_results": {"notes": ["Another cut of this face gives 0.81 J/m².", "The remaining notes are on the crystal's structure and ground state.", "The magnetic order is undecided, since the lowest states are too close to rank with confidence.", "Its largest moments lie on anions, and r²SCAN could have missed a gap that needs a distortion, or an order of the orbitals or charges.", "The crystal's carriers and moments are those of holes in its anions' p bands. A functional without exact exchange spreads such holes too far, and so can a hybrid on the same symmetric structure. A real crystal would probably trap them, on single anions or in bonds between two, and not be a magnetic metal."]}, "run_times": {"this_property": ["The learned potential PET-OMat, first guess at the structure, which DFT may not use (12 atoms): 8 s on 4 vCPUs (AMD EPYC).", "The learned potential PET-OMat, screening and relaxations of candidate slabs, 4 runs: from 67 s (at most 96 atoms, 1 face) to 6.0 min (at most 96 atoms, 13 faces) on 16 vCPUs, summing to 11 min.", "r²SCAN relaxation in a fixed cell, 5 runs (spin-polarised, cell with vacuum): from 57 s (12 atoms, 81 k-points, 6 steps) to 17 min (48 atoms, 27 k-points, 14 steps) on 16 vCPUs, summing to 40 min.", "r²SCAN single point, 9 runs (spin-polarised): from 35 s (12 atoms, 1,014 k-points) to 11 min (48 atoms, 52 k-points, cell with vacuum) on 16 vCPUs, summing to 43 min.", "r²SCAN single point with band energies (12 atoms, 169 k-points, bands at 34 k-points, spin-polarised, cell with vacuum): 62 s on 16 vCPUs (Intel Xeon).", "Together these used 25 vCPU-hours.", "These runs were for 5 cuts of its faces together."]}}